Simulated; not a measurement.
{"formula": "KAuBr4", "space_group": "P2_1/c", "property": "Mössbauer parameters", "of": {"nucleus": "197Au"}, "method": {"name": "r²SCAN+rVV10", "program": "dft", "known_error": "Those of linear gold(I) were 11 to 38% too small, and those of square-planar gold(III) up to 1.9 mm/s off, most of all where the measured one is near zero."}, "notes": ["Spin–orbit coupling is left out, which can move the gradients at and beside Au. In our tests it moved some heavy elements' by next to nothing, and Bi's in Bi₂Se₃ by over half.", "Where the asymmetry is near 1, the signs and Vzz's axis say little."], "caution": "The crystal's structure or ground state is in some doubt; see the notes after the results.", "structure": {"cell": {"a": 8.97, "b": 6.611, "c": 12.769, "beta": 97.94}, "sites": [["K", "4e", 0.204, 0.0581, 0.6805], ["Au", "2a", 0, 0, 0], ["Au", "2b", 0.5, 0, 0], ["Br", "4e", 0.0973, 0.5561, 0.6871], ["Br", "4e", 0.1417, 0.7037, 0.9542], ["Br", "4e", 0.328, 0.2337, 0.4242], ["Br", "4e", 0.4925, 0.6591, 0.3261]], "relaxed_in": "r²SCAN+rVV10", "starting_structure": "a measured one from the Crystallography Open Database"}, "values": {"sites": {"Au1": {"isomer_shift_mm_per_s": null, "quadrupole_splitting_mm_per_s": 0.26, "Vzz_1e21_V_per_m2": 2.37, "asymmetry": 0.32, "Vzz_axis": "at 81° to its shortest bond (to Br)"}, "Au2": {"isomer_shift_mm_per_s": null, "quadrupole_splitting_mm_per_s": -0.21, "Vzz_1e21_V_per_m2": -1.76, "asymmetry": 0.94, "Vzz_axis": "towards a neighbouring Br"}}}, "ground_state": {"method": "r²SCAN+rVV10", "program": "dft", "energy_above_hull_meV_per_atom": 0, "magnetic_order": "none"}, "notes_on_the_results": {"notes": ["The parameters are for atoms at rest. Velocities are for the γ ray of 77.3 keV. The splitting has the sign of eQVzz, for the ground level's tabulated quadrupole moment Q of +547 mb (Stone, IAEA, INDC(NDS)-0833, 2021). A site's number counts its element's sites in the structure's order.", "At Au1 the isomer shift comes out as +0.51 mm/s.", "At Au2 the isomer shift comes out as +0.51 mm/s.", "By Löwdin's projections in the DFT code, Au1's d orbitals hold 9.37 electrons, and dxy + dx²−y² − (dxz + dyz)/2 − dz² is −0.46, with z along the axis of Vzz; Au2's d orbitals hold 9.36 electrons, and dxy + dx²−y² − (dxz + dyz)/2 − dz² is +0.26, with z along the axis of Vzz. These counts move charge from anions to cations, so they compare only between sites with like neighbours, and to about 0.03 electron. A positive imbalance makes Vzz more positive, but uneven p orbitals, which aren't counted, often outweigh it.", "The isomer shift is against a source in Pt, from the density at the nucleus by a straight line that is fitted to the measured shifts of 12 sites. It misses those by nearly a fifth of their range, so the shift isn't given as a value.", "The remaining notes are on the crystal's structure and ground state.", "In our tests on compounds of Rh, Ir, Pd, Pt or Au with oxygen or a halogen, so narrow a gap in r²SCAN+rVV10 was typically 45 to 65% narrower than HSE06's, which may itself be too wide."]}, "run_times": {"this_property": ["r²SCAN+rVV10 single point with electric field gradients (24 atoms, 60 k-points): 65 s on 4 vCPUs (Intel Xeon).", "r²SCAN+rVV10 single point (24 atoms, 60 k-points): 24 s on 16 vCPUs (AMD EPYC).", "Together these used 11 vCPU-minutes."]}}